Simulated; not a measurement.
{"material": "amorphous Hf₄₇Si₃₁Zr₂₂ oxynitride with 33% N", "nominal_atomic_percent": {"Hf": 17.3, "N": 20.85, "O": 42.34, "Si": 11.41, "Zr": 8.1}, "how_its_cells_were_made": "The learned potential PET-MAD-S 1.6 cooled 6 melts of about 99 atoms (starting temperature 4200 to 4400 K) at 93 to 97 K/ps, with its pressure corrected to DFT's, to 45% of their starting temperature, and then to 300 K in a few ps. VASP, in r²SCAN+rVV10 without spin, then relaxed each glass's atoms and volume at 0 K. Springs kept the hot anions from pairing. So fast a quench leaves more disorder than a real glass has, and the composition may really crystallise or unmix.", "cell": "Number 1 of 6. One cell's values scatter about the glass's.", "atoms_in_the_cell": {"Hf": 17, "N": 20, "O": 42, "Si": 11, "Zr": 8}, "structure": {"method": "A learned potential's quench, last relaxed in r²SCAN+rVV10 by our DFT code.", "cubic_cell_side_angstrom": 10.661, "positions_angstrom": {"Hf": [[6.71, 2.45, 9.59], [10.19, 9.76, 8.29], [5.67, 2.71, 2.02], [6.29, 8.31, 1.55], [3.04, 5.89, 5.78], [7.99, 0.34, 1.12], [9.61, 9.38, 3.36], [7.83, 4.72, 7.25], [7.62, 7.74, 9.0], [3.88, 5.87, 1.61], [1.97, 9.52, 5.65], [9.35, 4.22, 3.76], [2.66, 3.36, 3.33], [4.49, 0.3, 7.45], [7.55, 0.43, 6.9], [6.39, 5.83, 4.31], [0.8, 4.42, 0.95]], "N": [[5.92, 1.18, 0.52], [6.32, 1.59, 5.64], [6.28, 0.61, 8.51], [6.52, 3.55, 3.84], [5.83, 7.64, 8.06], [1.9, 7.42, 4.64], [4.66, 9.41, 0.73], [9.85, 8.02, 5.01], [0.45, 8.33, 2.32], [5.58, 9.44, 3.37], [8.03, 9.24, 2.12], [4.17, 1.84, 3.34], [3.95, 10.5, 9.31], [2.82, 3.72, 5.53], [8.36, 9.16, 7.39], [3.59, 9.21, 6.74], [8.9, 6.69, 7.35], [7.2, 7.67, 5.08], [3.18, 6.09, 7.88], [2.18, 8.24, 9.94]], "O": [[7.98, 2.79, 7.92], [0.8, 9.02, 7.13], [0.38, 0.6, 9.36], [9.88, 4.45, 8.02], [0.2, 10.55, 4.53], [0.67, 5.93, 6.28], [5.89, 4.78, 6.45], [8.83, 2.32, 4.75], [2.27, 10.48, 0.84], [0.52, 3.03, 10.19], [6.95, 9.55, 10.33], [2.14, 0.97, 5.82], [10.61, 5.67, 3.81], [0.57, 3.04, 4.15], [7.33, 1.38, 2.78], [2.55, 9.67, 3.59], [8.68, 1.6, 10.16], [7.29, 5.58, 9.03], [0.92, 2.59, 7.2], [10.11, 5.94, 0.46], [7.49, 7.1, 0.36], [0.63, 6.61, 8.78], [9.95, 0.42, 1.8], [4.7, 7.06, 5.58], [9.59, 0.87, 7.17], [9.65, 8.64, 9.88], [5.63, 6.59, 2.5], [7.99, 10.22, 4.8], [1.6, 2.57, 1.76], [6.95, 3.71, 0.64], [4.15, 3.88, 1.63], [4.3, 5.01, 4.17], [3.04, 7.62, 2.06], [4.72, 6.32, 10.55], [5.36, 3.67, 8.95], [2.06, 5.07, 2.42], [5.92, 9.63, 6.16], [2.12, 5.71, 10.57], [7.98, 5.61, 2.85], [8.27, 5.0, 5.32], [3.83, 2.19, 7.26], [9.63, 3.86, 1.78]], "Si": [[5.0, 8.22, 6.71], [3.18, 9.51, 10.46], [5.53, 10.5, 10.11], [2.26, 6.67, 9.18], [10.39, 5.94, 7.63], [0.3, 6.8, 4.87], [1.96, 8.19, 3.07], [6.66, 9.24, 4.64], [8.57, 7.92, 6.14], [2.4, 2.46, 6.56], [7.26, 2.05, 4.3]], "Zr": [[5.0, 3.21, 5.38], [0.37, 7.74, 0.35], [4.11, 10.52, 2.57], [10.0, 2.4, 8.68], [0.01, 1.59, 5.37], [8.16, 5.3, 0.94], [5.1, 5.65, 8.76], [0.74, 1.15, 0.66]]}}, "density": {"method": "The volume that VASP's r²SCAN+rVV10 gave after the learned potential's quench.", "known_error": "It was 4% from the measured density (root mean square) in 45 oxide glasses and dense films.", "g_per_cm3": 6.89}, "thermal_conductivity": {"method": "Calculated by the harmonic theory of Allen and Feldman, in r²SCAN+rVV10 without spin, by our plane-wave PAW DFT code. That relaxed the cell's atoms again at its volume, to 0.003 eV/Å, and found its force constants by perturbation theory, at 500 eV and Γ. They were interpolated to 4×4×4 wavevectors, with the long-ranged forces of the Born charges. A mode's diffusivity sums its couplings to the others by the heat flux, and we gave that sum's delta function a Gaussian's standard deviation of 1.3 meV, which is four spacings of the lower half of the modes. The modes have Bose–Einstein statistics, and the structure is frozen at every temperature. Anharmonicity, the long free paths of sound waves, any electrons' heat and a film's interfaces are left out.", "known_error": "It usually reads low, and it failed its check on films. For about 55 bulk oxide glasses at room temperature, it gave a median 0.8 of the measured value, and 0.65 to 1.1 for eight in ten. About a quarter of those were measured as diffusivities, which we multiplied by our own heat capacities. For 19 oxide and nitride films the median was 0.8 too, but that range was 0.5 to 1.6, and it predicted the changes between one laboratory's films no better than assuming none. In–Zn and In–Ga–Zn oxides read 0.45 to 0.75, and no oxide of Hf or Zr could be checked. Other temperatures are nearly unchecked, and the cold values can be much lower still, as Si₃N₄'s was at 100 K.", "at_300_k_w_per_m_k": 0.773, "along_x_y_and_z_at_300_k_w_per_m_k": [0.786, 0.727, 0.807], "by_temperature_w_per_m_k": {"100 K": 0.363, "150 K": 0.51, "200 K": 0.623, "250 K": 0.709, "300 K": 0.773, "400 K": 0.858, "500 K": 0.907, "600 K": 0.937}}, "dielectric_response": {"method": "Perturbation theory in r²SCAN+rVV10 by our DFT code, on a shifted 2×2×2 mesh, with the ions' part from the harmonic modes at Γ. One soft mode can dominate that part in a cell.", "known_error": "These weren't themselves checked against measurements. In 356 oxide cells both constants were a median 2% above those of a method in VASP, whose static constant erred by about 25% against measured oxides. That one was 1.6 to 1.8 times too high for five of nine films with much La or Zr, and only 0.4 to 0.6 of the four highest measured constants, those of Nb₂O₅, SrTa₂O₆, LaLuO₃ and a bismuth borate.", "electronic_dielectric_constant": 4.7, "static_dielectric_constant": 18.3, "mean_born_charges_e": {"Hf": 4.89, "N": -2.88, "O": -2.46, "Si": 3.55, "Zr": 4.87}}, "run_times": ["r²SCAN+rVV10 relaxation, perturbation theory with a field and Allen–Feldman sums in our DFT code (98 atoms): 655 s on 16 vCPUs (AMD EPYC)."]}